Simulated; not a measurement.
{"formula": "SrAl2Se4", "space_group": "Cccm", "property": "point defect", "of": {"defect": "Li on Sr's site"}, "method": {"name": "DD-RSH-CAM supercell at one k-point, with the atoms held where r²SCAN+rVV10 left them after a search in PBEsol, and corrected for its size", "program": "VASP 6.6.1, with our DFT code for the band gap and the permittivities, and pydefect 0.10.1 for the correction", "known_error": "Four deep acceptors' levels were 0.4 to 1.2 eV deeper than measured."}, "notes": ["Charges from +1 to −1 were calculated, in a supercell of 56 atoms whose images lie 12.4 Å apart. There, at one mean-value k-point, away from Γ, VASP relaxed ten defect structures with PBEsol, and then, with r²SCAN+rVV10, the best at each charge that the defect held. A relaxation stops, often at its first step in the second functional, once it is predicted to gain under 4 meV more in the first or 8 meV in the second, and that gain is counted. One that runs out of steps may have up to 50 meV left. The size correction (after Kumagai and Oba) uses a static permittivity of 7.9 to 9.6 by axis.", "Only the nearest neighbours are listed, so longer bonds may be left out.", "The remaining notes are on the crystal's structure and ground state.", "The gap in r²SCAN+rVV10 is typically 20 to 30% too narrow, by our tests."], "structure": {"cell": {"a": 6.204, "b": 10.927, "c": 10.959}, "sites": [["Sr", "4a", 0, 0, 0.25], ["Al", "8l", 0.001, 0.2591, 0], ["Se", "8k", 0.25, 0.25, 0.1672], ["Se", "8l", 0.2365, 0.9167, 0]], "relaxed_in": "r²SCAN+rVV10", "starting_structure": "a calculated one from the Materials Project"}, "values": {"host_band_gap_eV": 4.77, "stable_charges": [0, -1], "further_charges_may_be_stable": true, "transition_levels": [{"charges": "0/-1", "above_valence_band_eV": 0.55, "below_conduction_band_eV": 4.22}]}, "ground_state": {"method": "r²SCAN+rVV10", "program": "our DFT code", "energy_above_hull_meV_per_atom": 0, "magnetic_order": "none"}, "notes_on_the_results": {"notes": ["VASP then ran DD-RSH-CAM on three of the defect's structures and on the perfect cell, with the atoms held. Those are the states that were stable in r²SCAN or might become so, and the hybrid hasn't tested any other charge. The valence-band top is the perfect cell's highest level, moved by r²SCAN's step from its k-point to the true top, and the gap of 4.8 eV is DD-RSH-CAM's by our DFT code. DD-RSH-CAM's share of exact exchange falls from 100% at short range to 20% at long range, which is the inverse of the crystal's electronic permittivity, and is half way between at 0.4 Å.", "As the Fermi level rises through the gap, the defect's charge goes from 0 to −1. (0/−1) lies 0.55 eV above the valence-band top and 4.22 eV below the conduction-band bottom. No positive state was found to be stable in the gap (but no starting structure put a second hole into the first one's distortion).", "Counting from the valence-band top, the study from r²SCAN+rVV10's energies, in HSE06's gap of 4.1 eV, has (0/−1) at 0.61 eV. That puts (0/−1) 3.49 eV below HSE06's conduction-band bottom. That study's energy at a charge of 0 isn't plain r²SCAN's, whose self-interaction tends to spread a carrier. The trapped hole's energy is taken from its orbital, as calculated in the same structure without that carrier.", "At a charge of −1, it has 4 Se at 2.81 to 2.91 Å and 4 Al at 3.96 to 4.03 Å, where Sr had 8 Se at 3.24 to 3.27 Å and 4 Al at 3.94 Å (of which 4 Se are now 3.77 to 3.90 Å away), and lies 1.0 Å off the site. At a charge of 0, with one unpaired electron and 60% of the atoms' spin on one Se, it has 4 Se at 2.76 to 2.92 Å and 3 Al at 3.99 to 4.07 Å, where Sr had 8 Se at 3.24 to 3.27 Å and 4 Al at 3.94 Å (of which 1 Al is now 4.20 Å away and 4 Se are now 3.82 to 4.19 Å away), and lies 1.2 Å off the site.", "With self-interaction taken out, the study in r²SCAN traps a hole 0.61 eV from the valence-band top, at a charge of 0. Methods can differ by half an eV or more on such a carrier, even on one structure."]}, "run_times": {"this_property": ["Our DFT code, r²SCAN DFPT permittivity and Born charges with their ground state (14 atoms, 32 k-points, further k-points of its own for the field's response): 18 s on 16 vCPUs (AMD EPYC).", "Our DFT code, RPA@r²SCAN dielectric matrix at one q-point with its ground state (14 atoms, 3 k-points, 1,549 empty bands, 150 eV screening cutoff): 77 s on 16 vCPUs (Intel Xeon).", "Our DFT code, DD-RSH-CAM single point (14 atoms, 18 k-points): 60 s on 16 vCPUs (Intel Xeon).", "Our DFT code, DD-RSH-CAM's screened stand-in single point with band energies (14 atoms, 18 k-points, bands at 5 k-points): 2.6 min on 16 vCPUs (Intel Xeon).", "Our DFT code, r²SCAN single point, 2 runs (14 atoms): 10 s (32 k-points) and 17 s (108 k-points) on 4 vCPUs (AMD EPYC).", "Our DFT code, r²SCAN single point with band energies (14 atoms, 32 k-points, bands at 57 k-points): 11 s on 16 vCPUs (AMD EPYC).", "Our DFT code, r²SCAN single point with band energies (14 atoms, 32 k-points, bands at 26 k-points): 15 s on 4 vCPUs (AMD EPYC).", "Our DFT code, HSE06 single point with band energies (14 atoms, 18 k-points, bands at 5 k-points): 47 s on 16 vCPUs (AMD EPYC).", "Our DFT code, r²SCAN single point with band energies (14 atoms, 75 k-points, bands at 4 k-points): 9 s on 4 vCPUs (AMD EPYC).", "Our DFT code, r²SCAN DFPT Γ-point phonons, permittivity and Born charges with their ground state (14 atoms, 32 k-points, further k-points of its own for the field's response): 22 s on 16 vCPUs (AMD EPYC).", "pydefect, finite-size charge corrections, 20 runs: 2 to 3 s each on 4 vCPUs (AMD EPYC), summing to 47 s.", "Its runs, timed or not, include those on the perfect crystal, and the semilocal search for the defect's structures."]}}